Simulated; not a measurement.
{"formula": "YMgPdZn", "space_group": "F-43m", "property": "plasma frequency and Fermi velocity", "method": {"name": "r²SCAN", "program": "The DFT code and BoltzTraP2 26.3.1", "known_error": "In our tests on 28 metals, its plasma frequencies missed the measured ones by 13% in the median and were mostly too high, most of all in the magnets Fe and FeSn, at 1.7 and 2.6 times the measured."}, "notes": ["BoltzTraP2 interpolated the bands from 220 irreducible k-points. The sums over the Fermi surface are at 300 K, without spin–orbit coupling. The plasma frequency is Drude's, unscreened. All electrons are taken to have one mean free path λ, which isn't calculated. Correlations that make electrons heavier are left out."], "structure": {"cell": {"a": 6.763}, "sites": [["Y", "4a", 0, 0, 0], ["Mg", "4b", 0.5, 0.5, 0.5], ["Pd", "4c", 0.25, 0.25, 0.25], ["Zn", "4d", 0.75, 0.75, 0.75]], "relaxed_in": "r²SCAN", "starting_structure": "a calculated one from the Alexandria database"}, "values": {"plasma_frequency_eV": 5.87, "rms_fermi_velocity_1e5_m_per_s": 6.78, "resistivity_times_mean_free_path_1e-16_ohm_m2": 10.1}, "ground_state": {"method": "r²SCAN", "program": "dft", "energy_above_hull_meV_per_atom": 64, "magnetic_order": "none"}, "notes_on_the_results": {"notes": ["On their own k-mesh, these sums have 0.55 states per eV and atom at the Fermi level."]}, "run_times": {"this_property": ["r²SCAN single point with band energies, 5 runs (4 atoms, 8×8×8 k-mesh): from 7 s (bands at 45 k-points) to 18 s (bands at 320 k-points) on 4 vCPUs (AMD EPYC), summing to 62 s.", "BoltzTraP2, band interpolation and Boltzmann transport, 3 runs (4 atoms, 4 bands): from 8 s (104 irreducible k-points) to 9 s (220 irreducible k-points) on 4 vCPUs (AMD EPYC), summing to 26 s.", "Together these used 5.9 vCPU-minutes."]}}